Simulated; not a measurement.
{"formula": "Ca2Eu2P2O", "space_group": "I4/mmm", "property": "band gap", "method": {"name": "HSE06, without phonons or spin–orbit coupling", "program": "our DFT code", "known_error": "In our tests on three rock-salt chalcogenides of divalent europium, HSE06's gap was 1 to 1.5 eV narrower than the measured one, and we have no test on its other compounds."}, "notes": ["The least direct gap is taken within one spin.", "With divalent europium this gap depends on the code: VASP's is usually about 0.3 eV narrower than our DFT code's.", "HSE06's band edges were sought on its k-mesh, at points where the ground state's bands lie at or near their edges, and where its own levels pointed to a narrower gap. So a place that symmetry doesn't fix is usually taken from those bands, and is only rough.", "HSE06 with spin–orbit coupling isn't set up here for magnets.", "Coordinates of k are in the reciprocal axes of the conventional cell.", "The remaining notes are on the crystal's structure and ground state.", "r²SCAN can make the volume of a compound of divalent Eu 5% too small.", "r²SCAN can choose the wrong magnetic order in a metal."], "caution": "The crystal's structure or ground state is in some doubt; see the notes after the results.", "structure": {"cell": {"a": 4.512, "c": 15.58}, "sites": [["Ca", "4c", 0, 0.5, 0], ["Eu", "4e", 0, 0, 0.1732], ["P", "4e", 0, 0, 0.3666], ["O", "2a", 0, 0, 0]], "relaxed_in": "r²SCAN", "starting_structure": "a calculated one from the Open Quantum Materials Database"}, "values": {"band_gap_eV": 0.68, "gap_type": "indirect", "valence_top_at": "near k = (0.09, 0.09, 0)", "conduction_bottom_at": "zone-boundary point k = (0, 0, 1)", "least_direct_gap_eV": 0.71, "least_direct_gap_at": "zone-boundary point k = (0, 0, 1)", "band_gap_with_spin_orbit_eV": null}, "ground_state": {"method": "r²SCAN", "program": "our DFT code", "energy_above_hull_meV_per_atom": 0, "band_gap_eV": 0.0, "magnetic_order": "ferromagnetic", "kind_of_order_is_decided_in_this_method": false}, "notes_on_the_results": {"notes": ["Both edges belong to the majority spin.", "The structure was relaxed as a metal's, since r²SCAN leaves it no gap.", "The remaining notes are on the crystal's structure and ground state.", "The magnetic order is undecided, since the lowest states are too close to rank with confidence.", "r²SCAN puts europium's filled 4f states too high, which often closes a gap, and then makes its magnetic order unreliable. In that functional the crystal's electrons nearly fill whole bands, so the real one may well be a semiconductor."]}, "run_times": {"this_property": ["Our DFT code, HSE06 single point with band energies, 2 runs (7 atoms, 147 k-points, spin-polarised): 42 s (bands at 3 k-points) and 71 s (bands at 9 k-points) on 16 vCPUs (Intel Xeon).", "Our DFT code, PBEsol+U single point (7 atoms, 25 k-points, spin-polarised): 7 s on 4 vCPUs (Intel Xeon).", "Our DFT code, HSE06 single point (7 atoms, 147 k-points, spin-polarised): 31 s on 16 vCPUs (Intel Xeon).", "Together these used 39 vCPU-minutes."]}}